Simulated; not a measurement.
{"material": "P2₁/m TaSe₃(001) on P-6m2 MoP(10-10)", "family": "joints between two conductors", "design": {"substrate": "MoP", "film": "TaSe3", "fit": 1}, "method": "One abrupt interface between two stoichiometric slabs in vacuum, at 0 K, with the film strained to the substrate. Indices are on the axes of each space group's standard setting. Each crystal was relaxed beforehand in r²SCAN+rVV10 in VASP. The learned potential PET-MAD ranked its faces and endings, and with D3 chose the arrangement, and but for magnetic metals and some other magnets set the film's thinning and inner displacements and each slab's far face, which DFT holds as they are. r²SCAN+rVV10 in our DFT code (PAW, 480 eV, dipole correction) relaxed up to 6 Å on each side of the interface, and the same atoms of each slab alone, for up to three pairs of endings. The values are those of the pair with the highest work of separation less the cost of its two cuts, which is the potential's less what the bare slabs gain in DFT.", "check_against_measurements": {"summary": "The works were compared with published values for 30 pairs. The 6 pairs of solid elements, whose values rest on estimated surface energies, were 0.27 J/m² off (root mean square), but the 24 of a metal on a carbide, nitride or boride, mostly measured as liquid drops and then raised by 28% (the median by which the solid metals' calculated surface energies exceed their liquids' measured surface tensions), were 1.3 J/m² too high on average, and their differences hardly beat predicting none (1.15 against 1.26 J/m²). The work functions of 41 faces, nearly all of elements, were 0.31 eV off, and 0.11 eV too low on average. Works between other compounds, and the distance, are unchecked. About a fifth of the library was added after this comparison: most of its magnets, ordered alloys and semimetals, every crystal of over 24 atoms, and those with Pr, Nd or a noble gas.", "properties": {"work of separation": {"bar": "missed, with an error in a change of 1.18 J/m², against a bar of 0.45 and 1.44 for predicting no change", "least_change_taken_as_resolved": "1.45 J/m²"}, "contact potential": {"bar": "missed, with an error in a change of 0.41 eV, against a bar of 0.30 and 0.82 for predicting no change", "least_change_taken_as_resolved": "0.45 eV"}}}, "warnings": ["Nothing tests how far the two crystals would react in time, or whether this interface could be grown. Other faces, endings or oxygen contents can give very different values."], "substrate": {"formula": "MoP", "space_group": "P-6m2", "lattice_lengths_A": [3.229, 3.229, 3.18], "face": "(10-10)", "cells_in_the_ending": 1, "outer_planes_before_relaxing": "P, Mo at 0.9 Å, P at 2.8 Å", "on_the_relaxed_bare_face": "each element's outermost atom lies at a depth of 0.0 Å for P and 1.0 Å for Mo", "bare_work_function_eV": 5.42}, "film": {"formula": "TaSe3", "space_group": "P2_1/m", "lattice_lengths_A": [9.876, 3.516, 10.539], "face": "(001)", "cells_in_the_ending": 1, "outer_planes_before_relaxing": "Se, Se₂ at 0.6 Å, Ta at 1.1 Å, Ta at 2.5 Å", "on_the_relaxed_bare_face": "each element's outermost atom lies at a depth of 0.0 Å for Se and 1.5 Å for Ta", "note": "The lattice lengths are the unstrained crystal's, and the bare levels the strained film's.", "bare_work_function_eV": 5.59}, "fit": "3 cells of TaSe₃(001) on 10 of MoP(10-10), with [100] along [1-21-9], in 102.7 Å² and 196 atoms; the film is strained by +2.0% and −3.4% in the plane and +1.1% along its normal", "values": {"work_of_separation_J_per_m2": 0.47, "shortest_distance_across_A": 2.36, "contact_potential_eV": 0.17}, "standard_errors": {}, "definitions": {"work_of_separation_J_per_m2": "The energy to part the interface into two relaxed slabs, with the film still strained.", "shortest_distance_across_A": "The shortest distance between an atom of the substrate and one of the film.", "contact_potential_eV": "The film's work function less the substrate's, on the bare faces that join."}, "search": ["the learned potential PET-MAD, with D3's dispersion, relaxed 32 placings, and has a work of separation of 0.88 J/m² for this one", "MoP ends, before relaxing and in one cell of its face, in P, Mo at 0.9 Å, P at 2.8 Å", "TaSe₃ ends, before relaxing and in one cell of its face, in Se, Se₂ at 0.6 Å, Ta at 1.1 Å, Ta at 2.5 Å"], "other_endings": [], "bonding": "shortest distance across 2.36 Å (Se–P, the film's atom first); contacts within 1.17 times their covalent radii and 0.7 Å of both atoms' shortest: Se–P 2.9 per nm² at 2.36–2.61 Å", "structure": {"cell_A": [[-9.54, 3.229, 0.0], [-3.18, -9.688, 0.0], [0.0, 0.0, 48.0]], "symbols": "Mo P Mo P Mo P Mo P Mo P Mo P Mo P Mo P Mo P Mo P Mo P Mo P Mo P Mo P Mo P Mo P Mo P Mo P Mo P Mo P Mo P Mo P Mo P Mo P Mo P Mo P Mo P Mo P Mo P Mo P Mo P Mo P Mo P Mo P Mo P Mo P Mo P Mo P Mo P Mo P Mo P Mo P Mo P Mo P Mo P Mo P Mo P Mo P Mo P Mo P Se Se Se Ta Ta Se Se Se Se Se Se Ta Ta Se Se Se Se Se Se Ta Ta Se Se Se Se Se Se Ta Ta Se Se Se Se Se Se Ta Ta Se Se Se Se Se Se Ta Ta Se Se Se Se Se Se Ta Ta Se Se Se Se Se Se Ta Ta Se Se Se Se Se Se Ta Ta Se Se Se Se Se Se Ta Ta Se Se Se Se Se Se Ta Ta Se Se Se Se Se Se Ta Ta Se Se Se", "substrate_atoms": 100, "positions_from_the_learned_potential_A": [[-9.54, -3.23, 7.41], [-7.95, -4.85, 8.12], [-9.54, -4.84, 10.02], [-7.95, -6.46, 10.95], [-9.54, -3.23, 12.81], [-7.95, -4.84, 13.74], [-9.53, -4.84, 15.6], [-7.95, -6.46, 16.55], [-9.54, -6.44, 18.35], [-7.94, -4.84, 19.38], [-9.54, -0.0, 7.41], [-7.95, -1.62, 8.12], [-9.54, -1.62, 10.02], [-7.95, -3.23, 10.95], [-9.54, -0.0, 12.81], [-7.95, -1.61, 13.74], [-9.54, -1.62, 15.6], [-7.95, -3.23, 16.54], [-9.54, -3.25, 18.34], [-7.96, -1.63, 19.37], [-0.0, -0.0, 7.41], [-7.95, 1.61, 8.12], [-9.54, 1.61, 10.02], [-7.95, 0.0, 10.95], [-9.54, 3.23, 12.81], [-7.95, 1.61, 13.74], [-9.54, 1.61, 15.59], [-7.93, -0.0, 16.51], [-9.51, -0.03, 18.28], [-7.93, 1.62, 19.34], [-6.36, -3.23, 7.41], [-4.77, -4.85, 8.12], [-6.36, -4.84, 10.02], [-4.77, -6.46, 10.95], [-6.36, -3.23, 12.81], [-4.77, -4.84, 13.74], [-6.36, -4.84, 15.6], [-4.79, -6.46, 16.52], [-6.36, -6.45, 18.34], [-4.77, -4.82, 19.33], [-6.36, -0.0, 7.41], [-4.77, -1.62, 8.12], [-6.36, -1.62, 10.02], [-4.77, -3.23, 10.95], [-6.36, -0.0, 12.81], [-4.77, -1.61, 13.74], [-6.36, -1.62, 15.6], [-4.78, -3.23, 16.52], [-6.36, -3.22, 18.33], [-4.78, -1.61, 19.4], [-9.54, -6.46, 7.41], [-4.77, 1.61, 8.12], [-6.36, 1.61, 10.02], [-4.77, 0.0, 10.95], [-9.54, -6.46, 12.81], [-7.95, -8.07, 13.74], [-6.35, 1.61, 15.6], [-4.77, -0.0, 16.54], [-6.35, -0.01, 18.33], [-4.78, 1.61, 19.42], [-3.18, -3.23, 7.41], [-11.13, -1.62, 8.12], [-3.18, -4.84, 10.02], [-11.13, -3.23, 10.95], [-3.18, -3.23, 12.81], [-1.59, -4.84, 13.74], [-3.18, -4.85, 15.6], [-11.13, -3.23, 16.53], [-3.21, -6.45, 18.32], [-1.61, -4.84, 19.31], [-3.18, -0.0, 7.41], [-1.59, -1.62, 8.12], [-3.18, -1.62, 10.02], [-1.59, -3.23, 10.95], [-3.18, -0.0, 12.81], [-1.59, -1.61, 13.74], [-3.18, -1.62, 15.6], [-1.59, -3.23, 16.5], [-3.18, -3.21, 18.31], [-1.55, -1.62, 19.23], [-6.36, -6.46, 7.41], [-4.77, -8.08, 8.12], [-6.36, -8.07, 10.02], [-1.59, 0.0, 10.95], [-6.36, -6.46, 12.81], [-4.77, -8.07, 13.74], [-6.37, -8.07, 15.6], [-1.6, 0.0, 16.51], [-3.17, -0.0, 18.34], [-4.77, -8.09, 19.35], [-3.18, -6.46, 7.41], [-11.13, -4.85, 8.12], [-3.18, -8.07, 10.02], [-11.13, -6.46, 10.95], [-3.18, -6.46, 12.81], [-11.13, -4.84, 13.74], [-3.18, -8.07, 15.6], [-11.11, -6.46, 16.51], [-12.71, -6.45, 18.26], [-11.19, -4.84, 19.35], [-7.06, -5.0, 40.59], [-4.08, -5.99, 39.81], [-10.4, -2.03, 39.56], [-5.36, -3.77, 39.12], [-2.28, -6.58, 37.81], [-6.85, -5.07, 37.42], [-9.43, -2.36, 37.29], [-3.51, -4.39, 37.09], [-2.32, -6.58, 35.06], [-5.94, -5.37, 34.92], [-8.58, -2.66, 34.67], [-3.57, -4.38, 34.35], [-10.04, -3.97, 32.94], [-4.99, -5.74, 32.6], [-1.8, -4.98, 32.33], [-7.92, -2.88, 31.84], [-10.35, -3.88, 30.11], [-6.93, -5.01, 29.62], [-3.74, -4.24, 29.35], [-8.22, -2.79, 29.02], [-5.16, -5.61, 27.6], [-9.69, -4.09, 27.29], [-2.79, -4.61, 27.03], [-6.41, -3.42, 26.89], [-5.22, -5.6, 24.85], [-8.84, -4.41, 24.73], [-1.83, -4.92, 24.59], [-6.5, -3.43, 24.09], [-3.31, -6.23, 22.96], [-7.97, -4.7, 22.33], [-4.58, -4.09, 22.11], [-10.92, -1.78, 21.68], [-4.94, 1.46, 40.59], [-1.96, 0.47, 39.81], [-11.46, -5.26, 39.56], [-6.42, -7.0, 39.12], [-0.16, -0.13, 37.81], [-4.73, 1.39, 37.42], [-10.49, -5.58, 37.29], [-4.57, -7.62, 37.09], [-0.2, -0.12, 35.06], [-3.82, 1.09, 34.92], [-9.64, -5.89, 34.67], [-4.63, -7.61, 34.35], [-7.92, 2.49, 32.94], [-2.87, 0.72, 32.6], [-2.86, -8.21, 32.33], [-8.98, -6.11, 31.84], [-8.23, 2.58, 30.11], [-4.81, 1.45, 29.62], [-4.8, -7.47, 29.35], [-9.28, -6.02, 29.02], [-3.04, 0.85, 27.6], [-7.57, 2.36, 27.29], [-3.85, -7.84, 27.03], [-7.47, -6.64, 26.89], [-3.1, 0.87, 24.84], [-6.7, 2.05, 24.64], [-2.92, -8.18, 24.62], [-7.53, -6.6, 24.08], [-1.26, 0.29, 22.91], [-5.74, 1.74, 22.28], [-5.59, -7.22, 22.11], [-11.76, -5.07, 21.84], [-6.0, -1.77, 40.59], [-3.02, -2.76, 39.81], [-9.34, 1.2, 39.56], [-4.3, -0.54, 39.12], [-1.22, -3.35, 37.81], [-5.79, -1.84, 37.42], [-8.37, 0.87, 37.29], [-2.45, -1.16, 37.09], [-1.26, -3.35, 35.06], [-4.88, -2.14, 34.92], [-7.52, 0.57, 34.67], [-2.51, -1.15, 34.35], [-8.98, -0.74, 32.94], [-3.93, -2.51, 32.6], [-0.74, -1.75, 32.33], [-6.86, 0.35, 31.84], [-9.29, -0.65, 30.11], [-5.87, -1.78, 29.62], [-2.68, -1.01, 29.35], [-7.16, 0.44, 29.02], [-4.1, -2.38, 27.6], [-8.63, -0.86, 27.29], [-1.73, -1.38, 27.03], [-5.35, -0.19, 26.89], [-4.19, -2.37, 24.87], [-7.77, -1.18, 24.67], [-0.78, -1.68, 24.52], [-5.41, -0.15, 24.09], [-2.37, -2.97, 22.97], [-6.83, -1.51, 22.35], [-3.57, -0.78, 22.15], [-0.64, -1.76, 21.47]], "relaxed_positions_A": [[-9.54, -3.23, 7.41], [-7.95, -4.85, 8.12], [-9.54, -4.84, 10.02], [-7.95, -6.46, 10.95], [-9.54, -3.23, 12.81], [-7.95, -4.84, 13.74], [-9.54, -4.85, 15.61], [-7.94, -6.47, 16.53], [-9.54, -6.47, 18.34], [-7.93, -4.87, 19.4], [-9.54, -0.0, 7.41], [-7.95, -1.62, 8.12], [-9.54, -1.62, 10.02], [-7.95, -3.23, 10.95], [-9.54, 0.0, 12.81], [-7.95, -1.61, 13.74], [-9.54, -1.62, 15.61], [-7.96, -3.24, 16.53], [-9.54, -3.28, 18.38], [-7.95, -1.65, 19.41], [-0.0, -0.0, 7.41], [-7.95, 1.61, 8.12], [-9.54, 1.61, 10.02], [-7.95, 0.0, 10.95], [-9.54, 3.23, 12.81], [-7.95, 1.61, 13.74], [-9.54, 1.6, 15.6], [-7.94, -0.01, 16.51], [-9.49, -0.04, 18.35], [-7.9, 1.6, 19.37], [-6.36, -3.23, 7.41], [-4.77, -4.85, 8.12], [-6.36, -4.84, 10.02], [-4.77, -6.46, 10.95], [-6.36, -3.23, 12.81], [-4.77, -4.84, 13.74], [-6.36, -4.85, 15.61], [-4.78, -6.47, 16.53], [-6.36, -6.49, 18.35], [-4.77, -4.86, 19.38], [-6.36, -0.0, 7.41], [-4.77, -1.62, 8.12], [-6.36, -1.62, 10.02], [-4.77, -3.23, 10.95], [-6.36, 0.0, 12.81], [-4.77, -1.61, 13.74], [-6.36, -1.63, 15.61], [-4.76, -3.24, 16.52], [-6.36, -3.25, 18.34], [-4.82, -1.64, 19.43], [-9.54, -6.46, 7.41], [-4.77, 1.61, 8.12], [-6.36, 1.61, 10.02], [-4.77, 0.0, 10.95], [-9.54, -6.46, 12.81], [-7.95, -8.07, 13.74], [-6.36, 1.61, 15.61], [-4.76, -0.02, 16.53], [-6.35, -0.03, 18.34], [-4.78, 1.59, 19.4], [-3.18, -3.23, 7.41], [-11.13, -1.62, 8.12], [-3.18, -4.84, 10.02], [-11.13, -3.23, 10.95], [-3.18, -3.23, 12.81], [-1.59, -4.84, 13.74], [-3.18, -4.86, 15.61], [-11.13, -3.25, 16.55], [-3.22, -6.49, 18.38], [-1.62, -4.86, 19.37], [-3.18, -0.0, 7.41], [-1.59, -1.62, 8.12], [-3.18, -1.62, 10.02], [-1.59, -3.23, 10.95], [-3.18, 0.0, 12.81], [-1.59, -1.61, 13.74], [-3.18, -1.62, 15.61], [-1.6, -3.24, 16.54], [-3.2, -3.22, 18.38], [-1.56, -1.64, 19.33], [-6.36, -6.46, 7.41], [-4.77, -8.08, 8.12], [-6.36, -8.07, 10.02], [-1.59, 0.0, 10.95], [-6.36, -6.46, 12.81], [-4.77, -8.07, 13.74], [-6.36, -8.08, 15.61], [-1.6, -0.01, 16.53], [-3.17, -0.02, 18.36], [-4.75, -8.15, 19.41], [-3.18, -6.46, 7.41], [-11.13, -4.85, 8.12], [-3.18, -8.07, 10.02], [-11.13, -6.46, 10.95], [-3.18, -6.46, 12.81], [-11.13, -4.84, 13.74], [-3.18, -8.08, 15.61], [-11.12, -6.47, 16.51], [-12.69, -6.48, 18.31], [-11.18, -4.87, 19.4], [-7.04, -4.89, 40.74], [-4.06, -5.87, 39.97], [-10.38, -1.92, 39.71], [-5.35, -3.65, 39.28], [-2.26, -6.47, 37.96], [-6.83, -4.96, 37.58], [-9.42, -2.24, 37.45], [-3.5, -4.28, 37.24], [-2.31, -6.46, 35.21], [-5.93, -5.26, 35.07], [-8.57, -2.55, 34.82], [-3.56, -4.26, 34.5], [-10.03, -3.85, 33.09], [-4.98, -5.63, 32.75], [-1.78, -4.87, 32.48], [-7.9, -2.77, 32.0], [-10.33, -3.76, 30.27], [-6.92, -4.9, 29.78], [-3.72, -4.13, 29.5], [-8.21, -2.67, 29.17], [-5.14, -5.5, 27.75], [-9.68, -3.98, 27.44], [-2.77, -4.5, 27.19], [-6.39, -3.3, 27.04], [-5.23, -5.48, 25.0], [-8.83, -4.29, 24.89], [-1.86, -4.81, 24.63], [-6.5, -3.28, 24.27], [-3.38, -6.11, 23.01], [-7.91, -4.6, 22.5], [-4.61, -3.91, 22.26], [-10.93, -1.72, 21.72], [-4.92, 1.57, 40.74], [-1.94, 0.58, 39.97], [-11.44, -5.15, 39.71], [-6.41, -6.88, 39.28], [-0.14, -0.01, 37.96], [-4.71, 1.5, 37.58], [-10.48, -5.47, 37.45], [-4.56, -7.5, 37.24], [-0.19, -0.01, 35.21], [-3.81, 1.2, 35.07], [-9.63, -5.78, 34.82], [-4.62, -7.49, 34.5], [-7.91, 2.6, 33.09], [-2.86, 0.83, 32.75], [-2.84, -8.1, 32.48], [-8.96, -6.0, 32.0], [-8.21, 2.69, 30.27], [-4.8, 1.56, 29.78], [-4.78, -7.36, 29.5], [-9.27, -5.9, 29.17], [-3.02, 0.96, 27.75], [-7.56, 2.48, 27.44], [-3.83, -7.73, 27.19], [-7.45, -6.53, 27.04], [-3.11, 0.98, 24.99], [-6.71, 2.17, 24.85], [-2.98, -8.04, 24.68], [-7.55, -6.49, 24.26], [-1.32, 0.41, 22.96], [-5.75, 1.85, 22.48], [-5.69, -7.08, 22.26], [-11.83, -5.01, 21.93], [-5.98, -1.66, 40.74], [-3.0, -2.65, 39.97], [-9.32, 1.31, 39.71], [-4.29, -0.42, 39.28], [-1.2, -3.24, 37.96], [-5.77, -1.73, 37.58], [-8.36, 0.99, 37.45], [-2.44, -1.05, 37.24], [-1.25, -3.24, 35.21], [-4.87, -2.03, 35.07], [-7.51, 0.68, 34.82], [-2.5, -1.03, 34.5], [-8.97, -0.62, 33.09], [-3.92, -2.4, 32.75], [-0.72, -1.64, 32.48], [-6.84, 0.46, 32.0], [-9.27, -0.54, 30.27], [-5.86, -1.67, 29.78], [-2.66, -0.9, 29.5], [-7.15, 0.56, 29.17], [-4.08, -2.27, 27.75], [-8.62, -0.75, 27.44], [-1.71, -1.27, 27.19], [-5.33, -0.07, 27.04], [-4.18, -2.25, 25.01], [-7.77, -1.06, 24.88], [-0.81, -1.55, 24.58], [-5.43, -0.04, 24.26], [-2.39, -2.85, 23.02], [-6.81, -1.4, 22.51], [-3.6, -0.64, 22.27], [-0.63, -1.68, 21.55]], "largest_force_eV_per_A": 0.056}, "run_times": ["structure search with the learned potential PET-MAD and D3 (196 atoms): 198 s on 16 vCPUs (Intel Xeon).", "r²SCAN+rVV10 relaxation of a slab in our DFT code, 3 runs (96 to 196 atoms): 105 to 906 s each on 16 vCPUs (AMD EPYC).", "r²SCAN+rVV10 single point of a slab in our DFT code (196 atoms): 341 s on 60 vCPUs (Intel Xeon).", "r²SCAN+rVV10 single point of a slab in our DFT code, 2 runs (96 to 100 atoms): 103 to 185 s each on 16 vCPUs (AMD EPYC)."]}